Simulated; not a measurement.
{"formula": "Mo2Rh5Ir", "space_group": "Amm2", "property": "electric field gradients and quadrupole couplings", "method": {"name": "r²SCAN", "program": "dft", "known_error": "These runs use's own PAW data, which differ from the ground state's."}, "notes": ["The gradients are for atoms at rest. Vzz is the tensor's principal value of largest size. A coupling is the size of eQVzz/h, for the isotope's tabulated quadrupole moment Q (Stone, IAEA, INDC(NDS)-0833, 2021). A site's number counts its element's sites in the structure's order.", "Spin–orbit coupling is left out, which can move the gradients at and beside Ir. In our tests it moved some heavy elements' by next to nothing, and Bi's in Bi₂Se₃ by over half."], "caution": "Some of these results are doubtful; see the notes after them.", "values": {"sites": {"Mo1": {"Vzz_1e21_V_per_m2": -3.36, "asymmetry": 0.36, "isotope": "95Mo", "quadrupole_coupling_size_MHz": 1.79, "highest_NQR_line_MHz": 0.523}, "Mo2": {"Vzz_1e21_V_per_m2": 1.97, "asymmetry": 0.45, "isotope": "95Mo", "quadrupole_coupling_size_MHz": 1.05, "highest_NQR_line_MHz": 0.303}, "Rh1": {"Vzz_1e21_V_per_m2": 1.12, "asymmetry": 0.48}, "Rh2": {"Vzz_1e21_V_per_m2": 1.38, "asymmetry": 0.96}, "Rh3": {"Vzz_1e21_V_per_m2": 1.49, "asymmetry": 0.01}, "Ir": {"Vzz_1e21_V_per_m2": -4.35, "asymmetry": 0.66, "Vzz_axis": "along a", "isotope": "191Ir", "quadrupole_coupling_size_MHz": 85.8, "highest_NQR_line_MHz": 45.9}}}, "structure": {"cell": {"a": 4.346, "b": 5.46, "c": 9.482}, "sites": [["Mo", "2a", 0, 0, 0], ["Mo", "2b", 0.5, 0, 0.3351], ["Rh", "2a", 0, 0, 0.4996], ["Rh", "4d", 0, 0.2498, 0.2498], ["Rh", "4e", 0.5, 0.2497, 0.0845], ["Ir", "2b", 0.5, 0, 0.8334]], "relaxed_in": "r²SCAN", "starting_structure": "a calculated one from the Open Quantum Materials Database"}, "ground_state": {"method": "r²SCAN", "program": "dft", "energy_above_hull_meV_per_atom": 0, "magnetic_order": "none"}, "notes_on_the_results": {"notes": ["By Löwdin's projections in the DFT code, Ir's d orbitals hold 7.84 electrons, and dxy + dx²−y² − (dxz + dyz)/2 − dz² is +0.03, with z along the axis of Vzz. These counts move charge from anions to cations, so they compare only between sites with like neighbours, and to about 0.03 electron. A positive imbalance makes Vzz more positive, but uneven p orbitals, which aren't counted, often outweigh it.", "The gradient at Ir is less sure than the known error says.", "At Mo1, Mo2, Rh1, Rh2 and Rh3, a coarser mesh of k-points may change the gradient by up to a quarter, or by 0.04 × 10²¹ V/m² where it is small.", "Where the asymmetry is near 1, Vzz's sign and axis say little."]}, "run_times": {"this_property": ["r²SCAN single point with electric field gradients (8 atoms, 3,510 k-points): 3.1 min on 4 vCPUs (Intel Xeon).", "r²SCAN single point with electric field gradients on a coarser k-mesh as a check (8 atoms, 1,728 k-points): 1.8 min on 4 vCPUs (Intel Xeon).", "r²SCAN single point (8 atoms, 864 k-points): 58 s on 4 vCPUs (AMD EPYC).", "Together these used 23 vCPU-minutes."]}}